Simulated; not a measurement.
{"formula": "ZnCo2O4", "space_group": "Fd-3m", "property": "the optical frequencies, with the atoms that move in each", "method": {"name": "lattice dynamics at Γ, starting from the crystal as relaxed in vdW-DF3-opt2", "program": "VASP 6.6.1", "run_in": "vdW-DF3-opt2", "as_run": ["VASP calculated the vibrations at Γ from displacements in vdW-DF3-opt2, for the relaxed crystal."], "in_general": "The harmonic frequencies at the zone centre of the primitive cell are calculated in the ground state's own method and magnetic order, for a metal or an insulator. They leave out the longitudinal shift, anharmonicity and the rest of the zone, so they can't show that a crystal is stable. Against 15 or more crystals' measurements, r²SCAN's and HSE06's highest frequency was typically 2 or 3% off, more if soft. Our DFT code gives the force constants, or VASP the forces on displaced atoms, from which our own scripts take them. The scripts impose the crystal's symmetry and the acoustic sum rule, and find the modes."}, "notes": ["VASP calculated the vibrations at Γ from displacements in vdW-DF3-opt2, for the relaxed crystal."], "structure": {"origin_choice": 2, "cell": {"a": 8.09}, "sites": [["Zn", "8a", 0.125, 0.125, 0.125], ["Co", "16d", 0.5, 0.5, 0.5], ["O", "32e", 0.2645, 0.2645, 0.2645]], "relaxed_in": "vdW-DF3-opt2", "starting_structure": "a calculated one from the Materials Project"}, "values": {"lowest_optical_vibration_at_Γ_in_cm⁻¹": 176, "highest_vibration_at_Γ_without_the_longitudinal_shift_in_cm⁻¹": 694}, "notes_on_the_results": {"notes": ["Optical vibrations at Γ in cm⁻¹, each with the element that has the largest share of its kinetic energy: 176 (×3, 95% Zn), 196 (×3, 65% Zn), 235 (×3, 76% Co), 365 (×2, 96% Co), 381 (×3, 84% Co), 442 (×3, 100% O), 468 (×2, 100% O), 470 (100% Co), 508 (×3, 97% O), 512 (×3, 76% O), 516 (×2, 96% O), 573 (×3, 68% O), 602 (×3, 98% O), 634 (×3, 87% O), 671 (100% O), 694 (100% O). In a polar crystal these are the transverse frequencies.", "Each element's frequency in cm⁻¹, if one of its atoms moved in every primitive cell, all in step, with the other atoms held, as a root mean square over sites and directions: Zn 208, Co 372 and O 528. The root mean square of all the frequencies at Γ, with the three acoustic ones as zero, is 453 cm⁻¹."]}, "run_times": {"this_calculation": ["VASP, vdW-DF3-opt2 forces in one displaced cell for Γ phonons, 4 runs (14 atoms, 6×6×6 k-mesh): 4.1 to 6.1 min each on 16 vCPUs, summing to 19 min."]}}